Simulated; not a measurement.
{"formula": "YRuGa4", "space_group": "Pmma", "property": "electric field gradients and quadrupole couplings", "method": {"name": "r²SCAN", "program": "dft", "known_error": "In our tests on 74 crystals, 83 quadrupole couplings of various elements lay typically 10% from the measured ones, and within 25% four times in five, though small ones can be far off."}, "notes": ["The gradients are for atoms at rest. Vzz is the tensor's principal value of largest size. A coupling is the size of eQVzz/h, for the isotope's tabulated quadrupole moment Q (Stone, IAEA, INDC(NDS)-0833, 2021). A site's number counts its element's sites in the structure's order."], "caution": "Some of these results are doubtful; see the notes after them.", "values": {"sites": {"Y": {"Vzz_1e21_V_per_m2": 5.8, "asymmetry": 0.77}, "Ru": {"Vzz_1e21_V_per_m2": 1.23, "asymmetry": 0.05, "isotope": "101Ru", "quadrupole_coupling_size_MHz": 13.7, "highest_NQR_line_MHz": 4.11}, "Ga1": {"Vzz_1e21_V_per_m2": -17.9, "asymmetry": 0.07, "Vzz_axis": "towards a neighbouring Ru", "isotope": "69Ga", "quadrupole_coupling_size_MHz": 74.0, "highest_NQR_line_MHz": 37.0}, "Ga2": {"Vzz_1e21_V_per_m2": 8.07, "asymmetry": 0.46, "Vzz_axis": "along a", "isotope": "69Ga", "quadrupole_coupling_size_MHz": 33.4, "highest_NQR_line_MHz": 17.3}, "Ga3": {"Vzz_1e21_V_per_m2": 7.04, "asymmetry": 0.76, "Vzz_axis": "at 89° to its shortest bond (to Ru)", "isotope": "69Ga", "quadrupole_coupling_size_MHz": 29.1, "highest_NQR_line_MHz": 15.9}}}, "structure": {"cell": {"a": 7.722, "b": 4.05, "c": 6.823}, "sites": [["Y", "2e", 0.25, 0, 0.3712], ["Ru", "2e", 0.25, 0, 0.8009], ["Ga", "2a", 0, 0, 0], ["Ga", "2f", 0.25, 0.5, 0.0475], ["Ga", "4j", 0.0645, 0.5, 0.6788]], "relaxed_in": "r²SCAN", "starting_structure": "a calculated one from the Alexandria database"}, "ground_state": {"method": "r²SCAN", "program": "dft", "energy_above_hull_meV_per_atom": 48, "magnetic_order": "none"}, "notes_on_the_results": {"notes": ["By Löwdin's projections, Ga1's p orbital along the axis of Vzz holds 0.81 electrons, and the two across it 0.61 each on average; Ga2's p orbital along the axis of Vzz holds 0.60 electrons, and the two across it 0.75 each on average; Ga3's p orbital along the axis of Vzz holds 0.66 electrons, and the two across it 0.77 each on average. These counts move charge from anions to cations, so they compare only between sites with like neighbours, and to about 0.03 electron. In our tests an imbalance of under 0.2 electron followed the gradient poorly.", "At Y and Ru, a coarser mesh of k-points may change the gradient by up to a quarter, or by 0.04 × 10²¹ V/m² where it is small."]}, "run_times": {"this_property": ["r²SCAN single point with electric field gradients, 2 runs (12 atoms): 11 s (450 k-points) and 17 s (896 k-points) on 16 vCPUs (AMD EPYC).", "r²SCAN single point (12 atoms, 450 k-points): 14 s on 16 vCPUs (AMD EPYC).", "Together these used 11 vCPU-minutes."]}}